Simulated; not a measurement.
{"formula": "BiSeI", "space_group": "Pnma", "property": "relaxed structure and ground state", "method": {"name": "PBE", "program": "dft", "in_general": "The crystal is relaxed with density functional theory in a plane-wave PAW code, using PBE, a GGA functional, with spin. DFT starts from a learned potential's guess (PET-MAD or PET-OMat) where that lies near the starting structure, and from the starting structure too where the guess goes far. A few collinear magnetic orders are tried wherever a moment survives, and the relaxation keeps the starting symmetry unless such an order lowers it. All this is at 0 K, for perfectly ordered crystals, without zero-point energy, spin–orbit coupling, a Hubbard U or long-range dispersion forces.", "caveats": ["Spin–orbit coupling, which is left out, may narrow or close this gap. In our tests on 266 insulators with bismuth, pooled over methods from PBE and r²SCAN to hybrids and G₀W₀, it took 0.45 eV off the gap in the median, and up to 1.7."]}, "values": {"volume_Å3_per_atom": 38.03, "density_g_per_cm3": 6.04, "formation_energy_eV_per_atom": -0.426, "band_gap_eV": 1.58, "least_direct_gap_eV": 1.62, "magnetic_order": "none"}, "structure": {"cell": {"a": 8.806, "b": 4.252, "c": 12.19}, "sites": [["Bi", "4c", 0.1013, 0.25, 0.1233], ["Se", "4c", 0.3192, 0.25, 0.4727], ["I", "4c", 0.0455, 0.25, 0.7055]], "relaxed_in": "PBE", "starting_structure": "a measured one from the Crystallography Open Database", "before_relaxation": {"space_group": "Pnma", "cell": {"a": 8.697, "b": 4.221, "c": 10.574}, "sites": [["Bi", "4c", 0.1285, 0.25, 0.1275], ["Se", "4c", 0.3306, 0.25, 0.4485], ["I", "4c", 0.0149, 0.25, 0.6718]]}}, "measured": ["Measured at an unlisted temperature: a = 8.697 Å, b = 4.221 Å and c = 10.574 Å (Braun and DiSalvo, Acta Crystallographica C, 2000; COD 2010577). The relaxed volume is 17.6% larger. In the measured cell, the relaxed fractional coordinates put every atom within 0.45 Å of its measured place."], "notes_on_the_results": {"notes": ["Relaxed BiSeI: space group Pnma, 12 atoms in the primitive cell, 38.03 Å³ per atom, 6.04 g/cm³", "Neighbours: Bi has 3 Se (1 at 2.75 and 2 at 2.89 Å) and 2 I at 3.25 Å [BiSe₃I₂ square pyramid]. Se has 3 Bi (1 at 2.75 and 2 at 2.89 Å). I has 2 Bi at 3.25 Å (82° apart).", "The strongest bonds, judged by their lengths, form chains, and the shortest contact between those is Se–I at 3.72 Å.", "DFT ends in this structure from a learned potential's guess, which lay near the starting structure.", "Formation energy: −0.426 eV per atom, from rhombohedral Bi (space group R-3m), trigonal Se (space group P3_121) and solid I₂ (space group Cmce).", "Magnetism: no moments survive from a start with parallel spins.", "Band gap (PBE): 1.58 eV, indirect, from a point near k = (0, 0.06, 0.34) to a point near k = (0.21, 0, 0.28). At their nearest, the two edges' k-points lie 0.17 Å⁻¹ apart. The least direct gap is 1.62 eV, at a point near k = (0.18, 0, 0.28). Spin–orbit coupling, which is left out, may narrow or close this gap. In our tests on 266 insulators with bismuth, pooled over methods from PBE and r²SCAN to hybrids and G₀W₀, it took 0.45 eV off the gap in the median, and up to 1.7. Here k is in the reciprocal axes of the conventional cell."]}, "run_times": {"this_calculation": ["PBE single point (12 atoms, 30 k-points, spin-polarised): 23 s on 4 vCPUs (AMD EPYC).", "PBE relaxation, 2 runs (12 atoms, 30 k-points): 10 s (2 steps) and 64 s (10 steps) on 4 vCPUs (AMD EPYC).", "PBE relaxation (12 atoms, 108 k-points, 2 steps): 6 s on 16 vCPUs (AMD EPYC).", "PBE single point with band energies, 4 runs (12 atoms, 30 k-points): from 9 s (bands at 13 k-points) to 47 s (bands at 56 k-points) on 4 vCPUs (AMD EPYC), summing to 94 s.", "Together these used 14 vCPU-minutes."]}}